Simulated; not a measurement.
{"formula": "Cu2FeCl6", "space_group": "P-1", "property": "relaxed structure and formation energy", "method": {"name": "r²SCAN+U+rVV10 (U = 2.5 eV on Fe)", "program": "dft", "known_error": "On oxides and halides with a U in our tests, it missed measured formation enthalpies by 0.03 eV per atom and volumes by 2% on average. Its competing phases and elements may have used any of our builds. Put on one zero, their energies agreed within 0.13 meV per atom in nine of ten, but about one magnetic run in fifty ended in another state."}, "notes": ["A learned potential took the relaxation's first steps, and DFT finished it. No distortion of lower symmetry was looked for, except any that an order of spins or orbitals brings, so the crystal may be unstable against one.", "The hull is built from a list of measured and predicted phases of these elements, in the same method. Most of those were relaxed by a learned potential and then loosely by DFT, which in a few left the potential's cell as it was.", "The energies of the metals with a U, and of O₂, F₂ and Cl₂, each have a shift that is fitted to measured formation enthalpies.", "A label such as Cu1 counts that element's sites, in the structure's order.", "The formation energy is relative to fcc Cu, Fe's fitted energy and Cl₂'s fitted energy.", "r²SCAN binds monovalent Cu in halides too weakly against divalent Cu and the metal, by 0.3 to 0.5 eV for each Cu atom in our tests against measurement. So it makes the real CuCl, CuBr and CuI unstable, and halides with less Cu too stable.", "r²SCAN+U+rVV10 can choose the wrong magnetic order, or give one to a crystal that really has none."], "caution": "Some of these results are doubtful; see the notes after them.", "values": {"formation_energy_eV_per_atom": -0.805, "energy_above_hull_meV_per_atom": 87, "band_gap_eV": 0.56, "gap_is_direct": false, "least_direct_gap_eV": 0.57, "density_g_per_cm3": 3.03, "volume_Å3_per_atom": 24.11, "magnetic_order": "antiferromagnetic", "kind_of_order_is_decided_in_this_method": true, "net_moment_μB_per_formula_unit": 0.0, "dimensions_of_bonding": 3, "is_polar": false, "nearest_neighbours_Å": {"Cu–Cl": 2.18, "Fe–Cl": 2.21}, "neighbours": {"Cu1 and Cu2": "4 Cl at 2.18 to 2.42 Å and 1 Cu at 2.75 Å [CuCl₄, with angles of 96 to 148°]", "Fe": "4 Cl (1 at 2.21, 2 at 2.22 and 1 at 2.24 Å) [FeCl₄ tetrahedron, angles 102 to 119°]", "Cl1, Cl3, Cl4 and Cl5": "1 Fe at 2.21 to 2.24 Å and 1 Cu at 2.28 to 2.42 Å (Fe–Cl–Cu 115 to 118°)", "Cl2": "2 Cu at 2.18 and 2.19 Å (78° apart)", "Cl6": "2 Cu at 2.20 and 2.24 Å (112° apart)"}, "shortest_distances_of_other_pairs_Å": {"Cu–Fe": 3.81}, "lowest_mixture_of_other_formulas": [{"formula": "CuCl2", "space_group": "C2/m", "share_of_atoms": 0.667, "formation_energy_eV_per_atom": -0.73, "structure_is_from": "the Materials Project"}, {"formula": "FeCl2", "space_group": "C2/m", "share_of_atoms": 0.333, "formation_energy_eV_per_atom": -1.217, "structure_is_from": "the Materials Project"}], "energy_above_that_mixture_meV_per_atom": 87}, "structure": {"cell": {"a": 5.877, "b": 8.986, "c": 9.06, "alpha": 84.2, "beta": 71.65, "gamma": 72.87}, "sites": [["Cu", "2i", 0.0744, 0.2827, 0.3227], ["Cu", "2i", 0.2414, 0.8127, 0.791], ["Fe", "2i", 0.0078, 0.7344, 0.2419], ["Cl", "2i", 0.1369, 0.4653, 0.7629], ["Cl", "2i", 0.1654, 0.1227, 0.1321], ["Cl", "2i", 0.1767, 0.7382, 0.4307], ["Cl", "2i", 0.323, 0.0585, 0.7256], ["Cl", "2i", 0.3299, 0.7224, 0.0291], ["Cl", "2i", 0.4055, 0.328, 0.3633]], "relaxed_in": "r²SCAN+U+rVV10 (U = 2.5 eV on Fe)", "before_relaxation": {"source": "a calculated one from the Alexandria database", "space_group": "C2/c", "cell": {"a": 13.663, "b": 13.155, "c": 6.462, "beta": 116.1}, "sites": [["Cu", "8f", 0.2334, 0.0666, 0.4033], ["Fe", "4e", 0, 0.2687, 0.25], ["Cl", "8f", 0.0984, 0.3655, 0.5535], ["Cl", "8f", 0.1014, 0.1728, 0.1344], ["Cl", "8f", 0.2211, 0.0836, 0.7337]]}}, "notes_on_the_results": {"notes": ["The crystal's relaxation moved far from the starting structure.", "The crystal's relaxation began in space group C2/c with 18 atoms in the primitive cell, and didn't keep that symmetry.", "Through its 4 Cl, each Cu shares corners with 2 Cu (Cu–Cl–Cu 78 to 112°) and 2 Fe. Through its 4 Cl, Fe shares corners with 4 Cu.", "No other structure of this formula was found to lie lower.", "Occupations of the d shells' natural orbitals, out of 1 for each spin, with U = 2.5 eV on Fe: Fe, majority 1.00 × 4, 0.99 and minority 0.27, 0.23, 0.22, 0.14, 0.13.", "The band gap is indirect, from the zone-boundary point k = (0.5, 0.5, 0) to the zone-boundary point k = (0.5, 0, 0). The least direct gap lies at the zone-boundary point k = (0.5, 0.5, 0). Here k is in the reciprocal axes of the conventional cell.", "The crystal has moments on Cu, which has no U, and in our tests on such compounds the gap in r²SCAN+U+rVV10 was typically a third of HSE06's."]}, "run_times": {"relaxation_and_ground_state": ["The learned potential PET-OMat, first guess at the structure, which DFT may not use (18 atoms): 14 s on 4 vCPUs (AMD EPYC).", "r²SCAN+U+rVV10 single point, 44 runs: from 6 s (18 atoms, 75 k-points, light settings) to 89 s (18 atoms, 108 k-points, spin-polarised) on 16 vCPUs, summing to 21 min.", "r²SCAN+U+rVV10 search for the lowest filling of the orbitals (18 atoms, 12 k-points, spin-polarised, light settings): 13 min on 4 vCPUs (Intel Xeon).", "r²SCAN+U+rVV10 relaxation, 19 runs (spin-polarised): from 22 s (18 atoms, 81 k-points, 7 steps) to 4.7 min (18 atoms, 60 k-points, 8 steps) on 16 vCPUs, summing to 30 min.", "r²SCAN+U+rVV10 single point with band energies, 2 runs (18 atoms, 108 k-points, spin-polarised): 40 s (bands at 61 k-points) and 2.8 min (bands at 198 k-points) on 16 vCPUs.", "Together these used 15 vCPU-hours."]}}